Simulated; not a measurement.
{"formula": "NbRh3Sn2", "space_group": "Imma", "property": "plasma frequency and Fermi velocity", "method": {"name": "r²SCAN", "program": "The DFT code and BoltzTraP2 26.3.1", "known_error": "In our tests on 28 metals, its plasma frequencies missed the measured ones by 13% in the median and were mostly too high, most of all in the magnets Fe and FeSn, at 1.7 and 2.6 times the measured."}, "notes": ["BoltzTraP2 interpolated the bands from 1193 irreducible k-points. The sums over the Fermi surface are at 300 K, without spin–orbit coupling. The plasma frequency is Drude's, unscreened. All electrons are taken to have one mean free path λ, which isn't calculated. Correlations that make electrons heavier are left out."], "values": {"plasma_frequency_eV": 3.07, "rms_fermi_velocity_1e5_m_per_s": 4.01, "resistivity_times_mean_free_path_1e-16_ohm_m2": 22.3, "lowest_plasma_frequency_eV": 1.79, "highest_plasma_frequency_eV": 3.8, "resistivity_times_mean_free_path_along_best_axis_1e-16_ohm_m2": 16.5, "resistivity_times_mean_free_path_along_worst_axis_1e-16_ohm_m2": 65.1}, "structure": {"cell": {"a": 4.236, "b": 7.223, "c": 12.888}, "sites": [["Nb", "4e", 0, 0.25, 0.1837], ["Rh", "4a", 0, 0, 0], ["Rh", "8h", 0, 0.0236, 0.671], ["Sn", "4e", 0, 0.25, 0.4744], ["Sn", "4e", 0, 0.25, 0.8424]], "relaxed_in": "r²SCAN", "starting_structure": "a calculated one from the Alexandria database"}, "ground_state": {"method": "r²SCAN", "program": "dft", "energy_above_hull_meV_per_atom": 121, "magnetic_order": "none"}, "notes_on_the_results": {"notes": ["The plasma frequency is 3.80 eV along b, 3.26 along a and 1.79 along c, with a root mean square of 3.07. On their own k-mesh, these sums have 0.37 states per eV and atom at the Fermi level.", "The resistivity times λ is 16.5 × 10⁻¹⁶ Ω m² along b, 17.1 along a and 65.1 along c, with a harmonic mean of 22.3."]}, "run_times": {"this_property": ["r²SCAN single point with band energies, 8 runs (12 atoms, 243 k-points): from 16 s to 50 s (both of those: bands at 320 k-points) on 16 vCPUs, summing to 3.5 min.", "BoltzTraP2, band interpolation and Boltzmann transport, 4 runs (12 atoms): from 3 s (6 bands, 77 irreducible k-points) to 12 s (7 bands, 1,193 irreducible k-points) on 4 vCPUs (AMD EPYC), summing to 22 s.", "Together these used 58 vCPU-minutes."]}}